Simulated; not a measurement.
{"formula": "Zr3Au2Al", "space_group": "P4/mmm", "property": "optical response and colour of a metal", "method": {"name": "r²SCAN", "program": "dft", "known_error": "In our tests on 21 metals, its reflectance near 633 nm missed the measured one by 4 percentage points in the median, but by 19 to 28 in copper, TiN and AuAl₂, and in an earlier test by 38 in VN."}, "notes": ["The spectrum is that of independent particles, without local fields or spin–orbit coupling. The free electrons' damping isn't calculated, but taken as 0.1 eV. The transitions between bands are smeared by 0.1 eV, and their lifetimes, which would smooth peaks and dips, are left out.", "A reflectance is a flat surface's at normal incidence, and the colour is that of its mirror reflection in daylight. They and ε are means over polarisations. The film is free-standing and has that mean ε, and the sunlight is AM1.5G. The sphere is far smaller than the wavelength, and a value for a range is a mean over photon energy.", "r²SCAN puts the filled d bands of Au too high, so any transitions from them begin too low, in a true metal by some tenths of an eV.", "The lowest plasmon is taken as the first energy at which ε₁ rises through zero with an ε₂ under 2, or under 5 if that zero is sharp. The strongest peak of energy loss can lie far higher. Over 8 eV ε₁ often grazes zero, so the plasmon can be many eV wide, and another zero could have counted. Its energy hasn't been tested against measurement."], "structure": {"cell": {"a": 3.064, "c": 12.354}, "sites": [["Zr", "1a", 0, 0, 0], ["Zr", "2g", 0, 0, 0.3351], ["Au", "2h", 0.5, 0.5, 0.1662], ["Al", "1d", 0.5, 0.5, 0.5]], "relaxed_in": "r²SCAN", "starting_structure": "a calculated one from the Alexandria database"}, "values": {"unscreened_plasma_energy_of_free_electrons_eV": 5.15, "least_unscreened_plasma_energy_over_polarisations_eV": 3.47, "polarisation_of_plasmon_and_onset": "across c", "lowest_plasmon_eV": 13.49, "interband_onset_eV": null, "reflectance_percent": {"450 nm": 44, "550 nm": 55, "633 nm": 60, "650 nm": 59}, "permittivity_at_633_nm": {"ε1": -6.1, "ε2": 18}, "interband_ε2": {"0.5 eV": 67, "0.75 eV": 39, "1 eV": 33, "1.25 eV": 29, "1.5 eV": 22, "2 eV": 17, "3 eV": 12, "5 eV": 8.5}, "plasmonic_quality_−ε1/ε2_at_633_nm": 0.34, "colour_CIELAB": {"L*": 79, "a*": 1, "b*": 11, "C*": 11}, "sunlight_absorbed_by_an_opaque_piece_percent": 38, "daylight_through_a_10_nm_film_percent": 30, "width_of_hyperbolic_range_eV": 0.0, "absorption_of_a_small_sphere_in_water_um2_per_um3": {"400 to 700 nm": 20, "700 to 1350 nm": 5.2}, "mean_interband_ε2_from_800_to_2500_nm": 36}, "ground_state": {"method": "r²SCAN", "program": "dft", "energy_above_hull_meV_per_atom": 61, "magnetic_order": "none"}, "notes_on_the_results": {"notes": ["The free electrons' plasma energy is 5.15 eV (5.8 across c and 3.5 along c). The plasmon is given for light polarised across c, where the crystal conducts best. That polarisation's ε₁ first rises through zero at 4.04 eV, but with an ε₂ of 8.6 that is too damped to count as a plasmon. The lowest zero that is sharp, or has little loss, is the plasmon at 13.49 eV.", "For light polarised across c, the ε₂ of the transitions between bands is already over 1 at 0.3 eV, the lowest energy that is looked at, so no onset is given. A clear window, in which it stays under 1 just above the plasmon, is looked for only where the plasmon lies under 5 eV.", "The absorption of a small sphere of it in water has no strong, clear peak between 0.5 and 5 eV, but rises to 48 μm² per μm³ by 5 eV. The sphere's plasmon needs ε₁ near −3.5 and a small ε₂.", "From 4.36 eV to 7.13 eV, ε₁ is negative for one polarisation and positive for another, and that is the widest of several such stretches. But to count as hyperbolic it has to be larger in size than ε₂ in both, and no such range is 0.05 eV wide. Within that stretch it comes nearest at 5.84 eV, where ε is −2.3 + 7.3i across c and 3.0 + 8.2i along c."]}, "run_times": {"this_property": ["r²SCAN single point with independent-particle optics (6 atoms, 512 k-points, 128-point k-mesh for the optics, 92 bands, k·p interpolation between the k-points): 42 s on 4 vCPUs (AMD EPYC)."]}}